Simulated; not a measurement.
{"material": "amorphous Sb₃₆Te₃₉Se₂₅", "family": "selector and phase-change alloys", "design": {"base": "Sb", "second": "Te", "second_percent": 39, "third": "Se", "third_percent": 25, "fourth": null, "fourth_percent": 0}, "nominal_atomic_percent": {"Sb": 36.0, "Se": 25.0, "Te": 39.0}, "method": "One cell of this glass, which learned potentials quenched from the melt and DFT then relaxed. One cell's values scatter about the glass's. The melts were cooled under a load, which was chosen to bring six trial glasses near their measured densities. So fast a quench leaves more disorder than a real glass has, and the composition may really crystallise or unmix. VASP then calculated the cells in r²SCAN+rVV10 at one k-point, without spin. A cell counts as relaxed if no force is over 0.15 eV/Å. A learned potential proposes how the ions follow a strain or a field, and directions in which it slides are pinned. That can leave one cell's modulus a fifth too high. The moduli are Voigt's averages, an upper bound. Neighbours are counted within 0.4 Å of the sum of their covalent radii but not across four-membered rings, and their means are over the atoms. The mean bond length averages each kind of bond's median. The formation energy is from the elements' crystals and molecules, whose runs had their own cutoff and k-meshes, with no correction. The electrons' responses are plain r²SCAN's. The spectrum is of independent electrons on a finer mesh, with the empty bands raised by HSE06's shift. Tauc's line is fitted where α is 100,000 to 400,000 per cm. The index is at 1550 nm, from that spectrum alone. The index leaves out the defects' absorption, below the Tauc gap or under 0.25 eV in r²SCAN. A nearly gapless cell's index can be a fifth from the others'.", "check_against_measurements": {"summary": "Against measurements on chalcogenide films and glasses, this method's mean error, and its root-mean-square error in a change, were: density 3% low and 4% (32 cases, and 1 with no value); Young's modulus 14% low and 20% (32 cases); index 7% high and 11% (18 cases); dielectric constant κ 4% high and 24% (8 cases, and 2 with no value); Tauc gap 22% low and 29% (27 cases). Over amorphous materials of all sorts, they were 1% high and 2% for 50 bond lengths, and 1% high and 13% for 53 coordination numbers. Between like materials the Tauc gap did no better than predicting no change. There were too few cases to judge dielectric constant κ. No formation energy or thermal conductivity was compared.", "properties": {"density": {"bar": "met", "least_change_taken_as_resolved": "10%"}, "Young's modulus": {"bar": "missed, with an error in a change of 20%, against a bar of 13% and 44% for predicting no change", "least_change_taken_as_resolved": "22%"}, "refractive index": {"bar": "missed, with an error in a change of 11%, against a bar of 3.5% and 22% for predicting no change", "least_change_taken_as_resolved": "13%"}, "mean bond length": {"bar": "missed, with an error in a change of 2.7% among films, against a bar of 2% and 22% for predicting no change", "least_change_taken_as_resolved": "4%"}, "mean coordination number": {"bar": "missed, with an error in a change of 13% (15% among films), against a bar of 10% and 69% for predicting no change", "least_change_taken_as_resolved": "17%"}}, "failed": {"Tauc gap, between like materials": "an error in a change of 29%, against a bar of 9% and 24% for predicting no change"}}, "atoms_in_the_cell": {"Sb": 36, "Se": 25, "Te": 39}, "density_g_per_cm3": 5.599, "youngs_modulus_gpa": 17.786, "mean_coordination": 2.48, "mean_bond_length_angstrom": 2.782, "formation_energy_ev_per_atom": -0.068, "refractive_index": 4.169, "tauc_gap_ev": 0.931, "bulk_modulus_gpa": 16.537, "shear_modulus_gpa": 6.733, "hse06_gap_between_levels_at_gamma_ev": 0.869, "failures": ["It gave no response to a field. The electrons didn't reach self-consistency."], "structure_from_the_learned_potential": {"cubic_cell_side_angstrom": 14.783, "positions_angstrom": {"Sb": [[14.596, 8.944, 1.722], [11.007, 11.137, 0.13], [9.483, 14.117, 8.64], [6.641, 3.206, 3.328], [3.818, 2.159, 0.875], [1.808, 13.615, 7.508], [2.936, 6.409, 10.136], [7.972, 4.824, 13.023], [10.08, 8.229, 3.279], [13.475, 10.566, 5.716], [13.316, 6.446, 4.86], [3.775, 1.129, 4.3], [10.524, 4.027, 1.557], [2.282, 8.189, 13.518], [9.556, 1.355, 4.524], [9.801, 12.249, 4.296], [12.875, 14.446, 6.538], [11.912, 7.276, 14.222], [7.901, 3.042, 8.694], [5.561, 10.231, 6.646], [0.809, 8.04, 7.882], [0.739, 1.115, 13.663], [5.712, 12.507, 11.649], [9.388, 11.229, 10.478], [8.11, 7.147, 9.577], [13.816, 2.367, 3.657], [5.414, 5.79, 6.619], [6.986, 11.626, 0.528], [5.55, 14.29, 7.84], [11.453, 4.215, 9.817], [3.481, 12.463, 13.589], [12.099, 8.563, 9.477], [14.741, 4.887, 0.73], [5.142, 2.457, 11.228], [3.723, 10.194, 2.235], [11.197, 0.759, 14.112]], "Se": [[9.439, 2.958, 10.881], [5.808, 8.099, 8.225], [6.586, 2.648, 13.41], [11.283, 7.988, 5.601], [3.149, 0.305, 13.036], [12.359, 6.555, 1.922], [12.984, 2.762, 0.985], [3.519, 14.251, 9.447], [10.446, 4.195, 13.708], [6.676, 11.895, 8.361], [1.916, 3.634, 14.188], [9.811, 13.827, 12.576], [6.815, 0.714, 10.146], [1.903, 1.387, 6.753], [13.622, 9.308, 14.057], [4.16, 3.961, 2.873], [14.184, 10.312, 8.251], [5.221, 12.322, 2.356], [9.216, 12.694, 1.443], [6.673, 13.733, 13.848], [5.762, 0.766, 2.49], [6.035, 4.569, 9.914], [11.703, 0.044, 3.918], [1.894, 7.2, 1.117], [11.633, 10.344, 11.406]], "Te": [[1.311, 11.4, 1.407], [7.787, 6.161, 4.546], [9.205, 1.405, 1.264], [9.455, 8.63, 14.672], [7.342, 10.143, 12.094], [1.583, 11.388, 11.784], [10.946, 12.152, 7.131], [13.589, 6.043, 7.662], [0.875, 4.58, 3.388], [10.462, 1.664, 7.366], [2.926, 10.517, 7.87], [5.996, 7.2, 2.697], [7.773, 5.337, 1.035], [9.459, 9.314, 8.29], [14.309, 2.356, 6.629], [0.258, 2.03, 10.949], [14.761, 13.011, 4.901], [3.74, 10.082, 10.474], [14.114, 13.661, 9.171], [13.288, 3.832, 12.044], [4.101, 7.604, 4.814], [10.731, 6.612, 11.13], [3.962, 13.189, 5.427], [4.705, 9.4, 14.459], [4.103, 6.193, 12.67], [11.506, 14.502, 10.635], [0.771, 8.841, 4.881], [13.997, 13.322, 12.952], [1.816, 0.572, 2.158], [12.916, 13.674, 0.708], [8.084, 10.033, 4.35], [0.36, 7.439, 10.793], [2.578, 5.239, 6.848], [5.917, 2.603, 6.089], [2.266, 3.799, 9.257], [9.188, 5.465, 7.579], [11.701, 3.975, 4.811], [7.757, 14.028, 5.035], [11.988, 10.401, 2.703]]}}, "structure_relaxed_by_dft": {"cubic_cell_side_angstrom": 14.979, "positions_angstrom": {"Sb": [[14.719, 8.992, 1.966], [11.197, 11.336, 0.417], [9.285, 14.136, 7.933], [6.585, 3.128, 3.359], [3.952, 2.2, 0.773], [1.888, 13.712, 7.491], [2.994, 6.895, 10.479], [8.013, 4.668, 12.858], [10.278, 8.267, 3.439], [13.717, 10.6, 5.976], [13.542, 6.521, 5.235], [3.746, 1.141, 4.487], [10.062, 4.396, 1.32], [2.38, 8.771, 13.982], [9.928, 1.716, 4.722], [9.891, 12.345, 4.366], [13.08, 14.669, 6.381], [12.09, 7.518, 14.633], [8.083, 3.047, 8.586], [5.637, 10.307, 6.714], [0.725, 8.208, 8.388], [0.874, 1.185, 13.906], [5.901, 12.821, 11.948], [9.527, 11.665, 10.912], [8.213, 7.157, 9.619], [13.992, 2.308, 3.105], [5.461, 5.893, 6.772], [7.109, 11.897, 0.622], [5.641, 14.33, 7.968], [11.59, 4.283, 9.847], [3.565, 12.861, 13.707], [11.905, 8.71, 9.615], [0.486, 5.186, 0.44], [5.206, 2.26, 10.96], [3.837, 10.466, 2.519], [11.655, 0.9, 14.855]], "Se": [[9.503, 2.94, 10.807], [5.888, 8.106, 8.337], [6.499, 2.595, 13.217], [11.47, 7.985, 5.821], [3.111, 0.337, 12.825], [12.796, 6.767, 2.015], [13.089, 2.957, 0.574], [3.572, 14.341, 9.478], [10.385, 3.917, 13.74], [6.792, 11.941, 8.471], [2.406, 3.875, 14.23], [10.298, 13.607, 12.645], [7.034, 0.556, 10.025], [1.894, 1.398, 7.08], [13.78, 9.552, 14.517], [4.141, 3.927, 2.758], [14.36, 10.517, 8.546], [5.399, 12.54, 2.563], [9.353, 13.007, 1.522], [6.742, 14.035, 14.178], [5.71, 0.695, 2.679], [6.108, 4.402, 9.706], [11.792, 0.008, 4.076], [1.936, 7.291, 1.235], [11.685, 10.401, 11.618]], "Te": [[1.458, 11.321, 1.219], [7.928, 6.172, 4.517], [9.395, 1.614, 1.645], [9.624, 8.898, 0.182], [7.394, 10.417, 12.38], [1.773, 11.506, 11.914], [11.158, 12.172, 7.129], [13.849, 6.062, 8.039], [0.81, 4.498, 3.141], [10.865, 1.535, 7.556], [2.987, 10.581, 7.824], [5.964, 7.225, 2.836], [7.441, 5.276, 0.659], [9.365, 9.455, 8.489], [14.614, 2.31, 6.155], [0.068, 1.909, 10.219], [14.948, 12.957, 4.889], [3.828, 10.3, 10.49], [13.881, 14.162, 9.955], [13.335, 3.217, 11.901], [4.136, 7.654, 4.938], [10.897, 6.61, 11.316], [3.888, 13.34, 5.462], [4.908, 9.532, 0.048], [4.318, 6.866, 12.926], [11.29, 14.877, 10.654], [0.733, 8.684, 5.219], [14.242, 13.694, 13.557], [1.687, 0.63, 1.633], [13.262, 13.859, 1.168], [8.217, 10.075, 4.36], [0.411, 7.597, 11.308], [2.643, 5.322, 7.164], [5.714, 2.524, 6.055], [2.43, 4.155, 9.709], [9.313, 5.484, 7.61], [11.969, 3.877, 4.515], [7.943, 14.288, 5.332], [12.159, 10.557, 3.008]]}}, "run_times": ["melt and quench on a learned NEP in LAMMPS, and an anneal on PET-MAD-S 1.6, 6 runs (100 atoms): 1,022 to 1,081 s each on 4 vCPUs (AMD EPYC).", "r²SCAN+rVV10 relaxation in VASP, 5 runs (100 atoms): 841 to 3,824 s each on 16 vCPUs (AMD EPYC, Intel Xeon).", "r²SCAN response to a field in VASP, with no result: 11,046 s on 16 vCPUs (AMD EPYC).", "r²SCAN+rVV10 elastic constants in VASP, 5 runs (100 atoms): 862 to 1,551 s each on 16 vCPUs (AMD EPYC).", "HSE06 levels in VASP, 3 runs (100 atoms): 236 to 274 s each on 16 vCPUs (AMD EPYC, Intel Xeon).", "r²SCAN optical spectrum in VASP, 3 runs (100 atoms): 423 to 1,090 s each on 16 vCPUs (AMD EPYC, Intel Xeon).", "r²SCAN response to a field in VASP, 2 runs (100 atoms): 3,362 to 4,773 s each on 16 vCPUs (AMD EPYC).", "r²SCAN+rVV10 force constants in VASP, 2 runs (100 atoms): 662 to 690 s each on 16 vCPUs (AMD EPYC)."]}